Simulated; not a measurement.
{"formula": "La6Ni2Ir", "space_group": "P2_1/c", "property": "orbital make-up of the electronic states", "method": {"name": "r²SCAN, with Löwdin's projections of the states", "program": "our DFT code", "known_error": "In our tests on 61 crystals, our DFT code and VASP agreed within 0.05 eV on a centre and 1 point on a share nine times in ten, but another choice of orbitals often changes a share by 10 to 60% of itself, and typically moves a centre by 0.1 eV, or by 0.3 for an early metal's d and 0.7 for a metal's p."}, "notes": ["Our DFT code projects the states on free atoms' orbitals, made orthogonal by Löwdin's method, and our own script averages over energy, so counts and shares are approximate.", "A shell's centre is the mean energy of the middle 80% of its filled states, over all its element's atoms, and its marks are the means around their 10% and 90% points. Its count includes its share of the bonds, so a formally empty shell has one too.", "Energies are from the Fermi level, and states are counted down to −12 eV, or −17 for La 5d. A shell may have gaps between its marks, so its centre is a mean and needn't be a level. Weight in a distant band can pull a mark far out, and the centre too.", "Densities of states are of both spins, and are converged to about 5%, except beside narrow peaks and in dips. Those at the Fermi level are averaged over about 0.1 eV, so beside a steep edge they take in its tail.", "The rest of the states lies in shells that aren't named, such as most elements' outer s, or in no orbital, as between the atoms. Most metals' empty p shells aren't projected on, so their neighbours' counts and shares take in part of that weight.", "The d shell of La is wide enough to take in part of the neighbours' states, so its weight in the filled states and at the Fermi level can be too high.", "The f shell of La is empty in the free atom, so its count is mixed in from other states, and its weight in the filled states and at the Fermi level depends much on the projection.", "These states are calculated without spin–orbit coupling, which would split Ir 5d."], "values": {"filled_shells": {"La 5d": {"electrons_per_atom": 2.2, "centre_eV": -1.67, "lower_mark_eV": -3.3, "upper_mark_eV": -0.2}, "La 4f": {"electrons_per_atom": 0.2, "centre_eV": -1.71, "lower_mark_eV": -3.3, "upper_mark_eV": -0.2}, "Ni 3d": {"electrons_per_atom": 8.8, "centre_eV": -1.97, "lower_mark_eV": -2.3, "upper_mark_eV": -1.6}, "Ir 5d": {"electrons_per_atom": 7.9, "centre_eV": -3.11, "lower_mark_eV": -3.4, "upper_mark_eV": -2.3}}, "states_at_the_fermi_level_per_eV_per_atom": 0.91, "mean_states_per_eV_per_atom_in_ranges_from_the_fermi_level": {"−1.5 to 0 eV": 0.8, "−0.3 to 0 eV": 0.98, "0 to 0.3 eV": 1.02, "0 to 1.5 eV": 1.4}, "shares_at_the_fermi_level_percent": {"La 5d": 71, "La 4f": 7, "Ni 3d": 5, "Ir 5d": 2, "the rest": 15}, "states_at_the_fermi_level_per_eV_per_atom_of_its_element": {"La 5d": 0.97, "La 4f": 0.089, "Ni 3d": 0.22, "Ir 5d": 0.16}}, "structure": {"cell": {"a": 6.896, "b": 7.326, "c": 12.421, "beta": 120}, "sites": [["La", "4e", 0.0798, 0.071, 0.2471], ["La", "4e", 0.2728, 0.6783, 0.0908], ["La", "4e", 0.4017, 0.1812, 0.0727], ["Ni", "4e", 0.3293, 0.1058, 0.7839], ["Ir", "2a", 0, 0, 0]], "relaxed_in": "r²SCAN", "starting_structure": "a calculated one from the Alexandria database"}, "ground_state": {"method": "r²SCAN", "program": "our DFT code", "energy_above_hull_meV_per_atom": 50, "magnetic_order": "none"}, "notes_on_the_results": {"notes": ["Within 1.5 eV of the Fermi level the density of states, per eV and atom and averaged over about 0.1 eV, is highest (1.78) at the upper end of that range. Within 1.5 eV of the Fermi level it is lowest (0.44) at the lower end of that range."]}, "run_times": {"this_property": ["Our DFT code, r²SCAN single point with density of states (18 atoms, 100 k-points, 540-point k-mesh for the density of states): 3.1 min on 16 vCPUs (Intel Xeon)."]}}